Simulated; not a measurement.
{"formula": "AgGa2AsSe2", "space_group": "I-4m2", "property": "point defect", "of": {"defect": "Ni on Ga's site"}, "method": {"name": "HSE06 supercell at one k-point, with the atoms held where r²SCAN+rVV10 left them after a search in PBEsol, and corrected for its size", "program": "VASP 6.6.1, with our DFT code for the band gap and the permittivities, and pydefect 0.10.1 for the correction", "known_error": "Twelve levels of V to Ni in five semiconductors, none an oxide or halide, lay 0.2 eV too near the valence band on average and up to 0.75."}, "notes": ["VASP then ran HSE06 on four of the defect's structures and on the perfect cell, with the atoms held. Those are the states that were stable in r²SCAN or might become so, with any other spin that lay lowest in PBEsol but that neither of the two could hold, and the hybrid hasn't tested any other charge. The valence-band top is the perfect cell's highest level, moved by r²SCAN's step from its k-point to the true top, and the gap of 0.9 eV is HSE06's by our DFT code.", "Where Ni has a partly filled d or f shell, its levels are less sure, since its structures and spins come from semilocal functionals, and a hybrid too can misplace such a shell.", "Only the nearest neighbours are listed, so longer bonds may be left out.", "The remaining notes are on the crystal's structure and ground state.", "r²SCAN+rVV10 puts Cu's and Ag's filled d levels too high, so such a compound's gap is typically 0.6 to 1.1 eV too narrow, and can close."], "caution": "Some of these results are doubtful; see the notes after them.", "structure": {"cell": {"a": 3.963, "c": 18.236}, "sites": [["Ag", "2a", 0, 0, 0], ["Ga", "4e", 0, 0, 0.3273], ["As", "2c", 0, 0.5, 0.25], ["Se", "4f", 0, 0.5, 0.5946]], "relaxed_in": "r²SCAN+rVV10", "starting_structure": "a calculated one, made by putting other elements into a structure from the Materials Project or the Crystallography Open Database and relaxing it with the learned potential PET-OMat"}, "values": {"host_band_gap_eV": 0.92}, "ground_state": {"method": "r²SCAN+rVV10", "program": "our DFT code", "energy_above_hull_meV_per_atom": 24, "magnetic_order": "none"}, "notes_on_the_results": {"notes": ["Charges from +3 to −3 were calculated, in a supercell of 54 atoms whose images lie 11.9 Å apart. There, at one mean-value k-point, away from Γ, VASP relaxed 34 defect structures with PBEsol, and then, with r²SCAN+rVV10, the best at each charge that the defect held. A relaxation stops, often at its first step in the second functional, once it is predicted to gain under 4 meV more in the first or 8 meV in the second, and that gain is counted. One that runs out of steps may have up to 50 meV left. The size correction (after Kumagai and Oba) uses a static permittivity of 9.8 to 11.4 by axis, from our DFT code's perturbation theory with r²SCAN. That functional gives this crystal a direct gap of only 0.40 eV, so the permittivity is a rough one, from a coarse k-mesh that avoids the points of high symmetry.", "As the Fermi level rises through the gap, the defect's charge goes from 0 to −1. (0/−1) lies 0.13 eV above the valence-band top and 0.79 eV below the conduction-band bottom. No positive state was found to be stable in the gap.", "Counting from the valence-band top, the study from r²SCAN+rVV10's energies, in the same gap, has (0/−1) at 0.37 eV.", "At a charge of −1, with two unpaired electrons and 80% of the atoms' spin on one Ni, it has 2 As at 2.34 Å and 2 Se at 2.34 Å, where Ga had 2 As at 2.43 Å and 2 Se at 2.44 Å. At a charge of 0, with one unpaired electron and 78% of the atoms' spin on one Ni, it has 2 As at 2.32 Å and 2 Se at 2.32 Å, where Ga had 2 As at 2.43 Å and 2 Se at 2.44 Å."]}, "run_times": {"this_property": ["Our DFT code, r²SCAN single point, 2 runs (6 atoms): 11 s (256 k-points) and 16 s (64 k-points) on 4 vCPUs.", "Our DFT code, r²SCAN single point with band energies, 4 runs (6 atoms): from 9 s (243 k-points, bands at 3 k-points) to 15 s (243 k-points, bands at 87 k-points) on 4 vCPUs, summing to 43 s.", "Our DFT code, HSE06 single point, 2 runs (6 atoms, 147 k-points): 32 to 40 s each on 16 vCPUs (AMD EPYC).", "Our DFT code, r²SCAN DFPT permittivity and Born charges with their ground state (6 atoms, 64 k-points): 4.3 min on 4 vCPUs (AMD EPYC).", "Our DFT code, r²SCAN DFPT Γ-point phonons with their ground state (6 atoms, 64 k-points): 12 min on 4 vCPUs (AMD EPYC).", "pydefect, finite-size charge corrections, 43 runs: 2 to 4 s each on 4 vCPUs (AMD EPYC), summing to 1.9 min.", "Its runs, timed or not, include those on the perfect crystal, and the semilocal search for the defect's structures."]}}